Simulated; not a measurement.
{"formula": "CoTe2", "space_group": "Pnnm", "property": "relaxed structure and formation energy", "method": {"name": "r²SCAN", "program": "dft", "known_error": "On magnetic metals in our tests, it missed measured formation enthalpies by 0.08 eV per atom and volumes by 2% on average. Its competing phases and elements may have used any of our builds. Put on one zero, their energies agreed within 0.13 meV per atom in nine of ten, but about one magnetic run in fifty ended in another state."}, "notes": ["A learned potential took the relaxation's first steps, and DFT finished it. No distortion of lower symmetry was looked for, except any that an order of spins or orbitals brings, so the crystal may be unstable against one.", "The values with spin–orbit coupling rest on a further run, with no atom moved and the spins started along c. All the others leave it out.", "The hull is built from a list of measured and predicted phases of these elements, in the same method. Most of those were relaxed by a learned potential and then loosely by DFT, which in a few left the potential's cell as it was.", "In our tests the cohesive energies of 22 transition metals missed by 0.4 eV per atom on average, and a compound carries its elements' errors in proportion.", "The states at the Fermi level are averaged over about 0.1 eV.", "The formation energy is relative to ferromagnetic fcc Co (lower in r²SCAN than its usual form) and trigonal Te.", "r²SCAN can give a metal moments that are too large, or that the real one lacks, and can choose the wrong order."], "caution": "Some of these results are doubtful; see the notes after them.", "values": {"formation_energy_eV_per_atom": -0.167, "energy_above_hull_meV_per_atom": 0, "cohesive_energy_eV_per_atom": 3.26, "band_gap_eV": 0.0, "states_at_fermi_level_per_eV_per_atom": 0.25, "unenhanced_sommerfeld_coefficient_mJ_per_K2_per_mol_of_atoms": 0.6, "density_g_per_cm3": 7.77, "volume_Å3_per_atom": 22.37, "magnetic_order": "ferromagnetic", "kind_of_order_is_decided_in_this_method": true, "net_moment_μB_per_formula_unit": 1.0, "formation_energy_with_spin_orbit_eV_per_atom": -0.16, "band_gap_with_spin_orbit_eV": 0.0, "states_at_fermi_level_with_spin_orbit_per_eV_per_atom": 0.26, "dimensions_of_bonding": 3, "is_polar": false, "nearest_neighbours_Å": {"Co–Te": 2.62}, "neighbours": {"Co": "6 Te at 2.62 Å [CoTe₆ octahedron, angles 82 to 98°]", "Te": "3 Co at 2.62 Å and 1 Te at 2.90 Å"}, "shortest_distances_of_other_pairs_Å": {"Co–Co": 3.94}, "lowest_mixture_of_other_formulas": [{"formula": "Co19Te34", "space_group": "P-1", "share_of_atoms": 0.93, "formation_energy_eV_per_atom": -0.143, "structure_is_from": "the Materials Project"}, {"formula": "Te", "share_of_atoms": 0.07}], "energy_above_that_mixture_meV_per_atom": -34}, "measured": ["Measured at an unlisted temperature: a = 5.301 Å, b = 6.298 Å and c = 3.882 Å (Tengner, Zeitschrift für anorganische und allgemeine Chemie, 1938; COD 1011357). Cells that old were often given in kX units, and so may be 0.2% too short. The relaxed volume is 3.6% larger. In the measured cell, the relaxed fractional coordinates put every atom within 0.04 Å of its measured place.", "Measurements find no magnetic order, down to 1.8 K, by resistivity and heat capacity, on a single crystal (Siegfried et al., arXiv:2208.13334, 2022).", "The measured Debye temperature is 273 K, from heat capacity below 7 K, on a single crystal (Siegfried et al., arXiv:2208.13334, 2022).", "The measured Sommerfeld coefficient is 12.45 mJ/K² per mole of formula units, below 7 K, from the heat capacity, on a single crystal (Siegfried et al., arXiv:2208.13334, 2022).", "Measured: Sommerfeld coefficient 4.15 mJ/(K² mol of atoms) (below 7 K, from the heat capacity, on a single crystal).", "Measured: cohesive energy 3.1 eV per atom (marcasite, atomization enthalpy at 298 K, emf cell).", "Measured: density 8 g/cm³ (marcasite, from X-ray cell).", "Measured: formation enthalpy -19.5 kcal/mol (measured at 603-723 K, corrected to 298 K with estimated heat capacity change, emf cell).", "Measured: volume 21.60 Å³/atom (diffraction)."], "structure": {"cell": {"a": 5.328, "b": 6.398, "c": 3.938}, "sites": [["Co", "2a", 0, 0, 0], ["Te", "4g", 0.2197, 0.3657, 0]], "relaxed_in": "r²SCAN", "before_relaxation": {"source": "a measured one from the Crystallography Open Database", "space_group": "Pnnm", "cell": {"a": 5.301, "b": 6.298, "c": 3.882}, "sites": [["Co", "2a", 0, 0, 0], ["Te", "4g", 0.22, 0.36, 0]]}}, "notes_on_the_results": {"notes": ["Through its 6 Te, Co shares edges with 2 Co, and corners with 8 Co (Co–Te–Co 123°).", "Another structure of this formula, one from the Materials Project in space group P-3m1, lies 16 meV per atom above the crystal.", "Not all of this formula's structures in our list were calculated, and another may lie nearer to the crystal in energy than the one that is 16 meV per atom higher.", "The relaxed crystal is itself among the listed phases, one from the Materials Project, and the Materials Project or the COD lists a sample in its space group.", "Its electrons could fill whole bands, but these overlap the next by at least 1.60 eV."]}, "run_times": {"relaxation_and_ground_state": ["r²SCAN single point, 14 runs (6 atoms): from 8 s (320 k-points, light settings) to 60 s (672 k-points, spin-polarised) on 4 vCPUs (AMD EPYC), summing to 6.7 min.", "r²SCAN single point, 12 runs (spin-polarised): from 6 s (12 atoms, 150 k-points, light settings) to 23 s (24 atoms, 108 k-points, light settings) on 16 vCPUs (AMD EPYC), summing to 2.5 min.", "r²SCAN relaxation, 3 runs (spin-polarised): from 11 s (6 atoms, 280 k-points, 7 steps) to 27 s (12 atoms, 144 k-points, 6 steps) on 16 vCPUs (AMD EPYC), summing to 55 s.", "r²SCAN single point with band energies, 4 runs (6 atoms, 672 k-points, spin-polarised): from 7 s (bands at 17 k-points) to 18 s (bands at 290 k-points) on 16 vCPUs (AMD EPYC), summing to 50 s.", "r²SCAN single point with density of states (6 atoms, 180 k-points, 1,440-point k-mesh for the density of states, spin-polarised): 10 s on 16 vCPUs (AMD EPYC).", "r²SCAN+SOC single point with density of states (6 atoms, 180 k-points, 1,440-point k-mesh for the density of states): 93 s on 16 vCPUs (AMD EPYC).", "Together these used 2.0 vCPU-hours."]}}